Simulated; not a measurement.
{"formula": "Cu6TiGeSe8", "space_group": "F-43m", "property": "optical response and colour of a metal", "method": {"name": "r²SCAN", "program": "dft", "known_error": "In our tests on 21 metals, its reflectance near 633 nm missed the measured one by 4 percentage points in the median, but by 19 to 28 in copper, TiN and AuAl₂, and in an earlier test by 38 in VN."}, "notes": ["The spectrum is that of independent particles, without local fields or spin–orbit coupling. The free electrons' damping isn't calculated, but taken as 0.1 eV. The transitions between bands are smeared by 0.1 eV, and their lifetimes, which would smooth peaks and dips, are left out.", "A reflectance is a flat surface's at normal incidence, and the colour is that of its mirror reflection in daylight. They and ε are means over polarisations. The film is free-standing and has that mean ε, and the sunlight is AM1.5G. The sphere is far smaller than the wavelength, and a value for a range is a mean over photon energy.", "r²SCAN puts the filled d bands of Cu too high, so any transitions from them begin too low, in a true metal by some tenths of an eV.", "The lowest plasmon is taken as the first energy at which ε₁ rises through zero with an ε₂ under 2, or under 5 if that zero is sharp. The strongest peak of energy loss can lie far higher."], "caution": "The crystal's structure or ground state is in some doubt; see the notes after the results.", "values": {"unscreened_plasma_energy_of_free_electrons_eV": 1.69, "lowest_plasmon_eV": 1.07, "interband_onset_eV": null, "width_of_clear_window_above_plasmon_eV": 0.0, "reflectance_percent": {"450 nm": 42, "550 nm": 35, "633 nm": 28, "650 nm": 27}, "permittivity_at_633_nm": {"ε1": 7.5, "ε2": 5.5}, "interband_ε2": {"0.5 eV": 22, "0.75 eV": 13, "1 eV": 3.5, "1.25 eV": 3.2, "1.5 eV": 6.0, "2 eV": 5.8, "3 eV": 4.9, "5 eV": 7.1}, "colour_CIELAB": {"L*": 65, "a*": -6, "b*": -6, "C*": 8}, "sunlight_absorbed_by_an_opaque_piece_percent": 65, "daylight_through_a_10_nm_film_percent": 43, "absorption_of_a_small_sphere_in_water_um2_per_um3": {"400 to 700 nm": 18, "700 to 1350 nm": 9.8}, "mean_interband_ε2_from_800_to_2500_nm": 8.3}, "structure": {"cell": {"a": 11.082}, "sites": [["Cu", "24f", 0.2499, 0, 0], ["Ti", "4c", 0.25, 0.25, 0.25], ["Ge", "4d", 0.75, 0.75, 0.75], ["Se", "16e", 0.1242, 0.1242, 0.1242], ["Se", "16e", 0.6237, 0.6237, 0.6237]], "relaxed_in": "r²SCAN", "starting_structure": "a calculated one, made by putting other elements into a structure from the Materials Project or the Crystallography Open Database and relaxing it with the learned potential PET-OMat"}, "ground_state": {"method": "r²SCAN", "program": "dft", "energy_above_hull_meV_per_atom": 49, "magnetic_order": "none", "kind_of_order_is_decided_in_this_method": false}, "notes_on_the_results": {"notes": ["With the transitions between bands, the lowest plasmon lies at 1.07 eV, where the mean ε₁ rises through zero and ε₂, with the free electrons' part, is 2.7. With such a loss a zero counts only if its width is under a fifth of its energy, and this one's width is 0.14 eV, which depends on the assumed damping.", "Up to 8 eV, the mean ε₂ of the transitions between bands has local peaks of 12 at 2.5 eV, 7.2 at 5.2 eV and 6.3 at 7.1 eV. It is already over 1 at 0.3 eV, the lowest energy that is looked at, so no onset is given. It is over 1 at the plasmon, so no clear window, in which it would stay under 1, opens there.", "Between 0.5 and 5 eV, a small sphere of it in water absorbs with its most prominent peak at 1.01 eV, where its cross-section for each volume is 28 μm² per μm³ and ε is −2.6 + 3.6i. The sphere's plasmon needs ε₁ near −3.5 and a small ε₂.", "The remaining notes are on the crystal's structure and ground state.", "The magnetic order is undecided, since the lowest states are too close to rank with confidence."]}, "run_times": {"this_property": ["r²SCAN single point with independent-particle optics (16 atoms, 6×6×6 k-mesh, 237 bands, k·p interpolation between the k-points): 1.8 min on 4 vCPUs (AMD EPYC)."]}}